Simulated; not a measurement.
{"formula": "ZrPd3", "space_group": "P6_3/mmc", "property": "relaxed structure and formation energy", "method": {"name": "r²SCAN", "program": "dft", "known_error": "On alloys and other crystals with few anions or none in our tests, it missed measured formation enthalpies by 0.05 eV per atom and volumes by 1.5% on average. Its competing phases and elements may have used any of our builds. Put on one zero, their energies agreed within 0.13 meV per atom in nine of ten, but about one magnetic run in fifty ended in another state."}, "notes": ["A learned potential took the relaxation's first steps, and DFT finished it. No distortion of lower symmetry was looked for, except any that an order of spins or orbitals brings, so the crystal may be unstable against one.", "The hull is built from a list of measured and predicted phases of these elements, in the same method. Most of those were relaxed by a learned potential and then loosely by DFT, which in a few left the potential's cell as it was.", "In our tests the cohesive energies of 22 transition metals missed by 0.4 eV per atom on average, and a compound carries its elements' errors in proportion.", "The states at the Fermi level are averaged over about 0.1 eV.", "A crystal with this formula and space group has been made, but this one began from another, predicted structure, and needn't have the same arrangement of atoms.", "The formation energy is relative to ω-Zr (lower in r²SCAN than its usual form) and fcc Pd (ferromagnetic in r²SCAN, unlike the real metal; the moments lower that metal by about 10 meV per Pd atom)."], "values": {"formation_energy_eV_per_atom": -0.827, "energy_above_hull_meV_per_atom": 19, "cohesive_energy_eV_per_atom": 5.32, "band_gap_eV": 0.0, "states_at_fermi_level_per_eV_per_atom": 0.37, "unenhanced_sommerfeld_coefficient_mJ_per_K2_per_mol_of_atoms": 0.87, "density_g_per_cm3": 10.64, "volume_Å3_per_atom": 16.02, "magnetic_order": "none", "dimensions_of_bonding": 3, "is_polar": false, "nearest_neighbours_Å": {"Pd–Pd": 2.78, "Zr–Pd": 2.82}, "neighbours": {"Zr": "12 Pd (6 at 2.82 and 6 at 2.85 Å) [anticuboctahedron]", "Pd": "8 Pd (2 at 2.78, 4 at 2.83 and 2 at 2.86 Å) and 4 Zr (2 at 2.82 and 2 at 2.85 Å) [anticuboctahedron]"}, "lowest_mixture_of_other_formulas": [{"formula": "Zr8Pd21", "space_group": "P-1", "share_of_atoms": 0.763, "formation_energy_eV_per_atom": -0.734, "structure_is_by_analogy": true}, {"formula": "ZrPd5", "space_group": "Cmmm", "share_of_atoms": 0.237, "formation_energy_eV_per_atom": -0.617, "structure_is_by_analogy": true}], "energy_above_that_mixture_meV_per_atom": -121}, "structure": {"cell": {"a": 5.637, "c": 4.656}, "sites": [["Zr", "2c", "1/3", "2/3", 0.25], ["Pd", "6h", 0.8356, 0.6712, 0.25]], "relaxed_in": "r²SCAN", "before_relaxation": {"source": "a calculated one from the Alexandria database", "space_group": "P6_3/mmc", "cell": {"a": 5.696, "c": 4.689}, "sites": [["Zr", "2c", "1/3", "2/3", 0.25], ["Pd", "6h", 0.8355, 0.671, 0.25]]}}, "notes_on_the_results": {"notes": ["The crystal lies 19 meV per atom above another structure of this formula, a measured one (COD 1523504) in space group P6_3/mmc too but with its atoms arranged differently. That structure has a formation energy of −0.847 eV per atom and 16.0 Å³ per atom, and is listed with 16 atoms in its primitive cell. On its own mesh of k-points, that structure's gap is zero in r²SCAN.", "The relaxed crystal is itself among the listed phases.", "No lower state came from starting with parallel spins."]}, "run_times": {"relaxation_and_ground_state": ["The learned potential PET-MAD, first guess at the structure, which DFT may not use (8 atoms): 10 s on 4 vCPUs (Intel Xeon).", "r²SCAN single point, 5 runs (8 atoms): from 7 s (80 k-points, spin-polarised) to 14 s (891 k-points) on 4 vCPUs (AMD EPYC), summing to 53 s.", "r²SCAN relaxation (8 atoms, 392 k-points, 5 steps): 12 s on 4 vCPUs (AMD EPYC).", "r²SCAN single point with band energies (8 atoms, 441 k-points, bands at 152 k-points): 16 s on 4 vCPUs (AMD EPYC).", "Together these used 6.1 vCPU-minutes."]}}